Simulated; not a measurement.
{"property": "adsorption energy", "adsorbate": "TiCl4", "adsorbate_name": "titanium tetrachloride", "adsorbate_formula": "Cl4Ti", "surface": "Pt(111), with a quarter layer of O in fcc hollows (2×2)", "series": ["Adsorption of the compounds MCl4 on Pt(111), with a quarter layer of O in fcc hollows (2×2), changing the central atom M", "Adsorption of TiCl4 on metals with adsorbed O, changing the metal, with its usual cover of O"], "definition": "The energy of the slab with one adsorbate, less those of the relaxed clean slab and the free adsorbate, so that a negative one means binding. It has no zero-point, thermal or spin–orbit term.", "method": "Plane-wave PAW DFT, with a dipole correction and Gaussian smearing of 0.2 eV, extrapolated to none. r²SCAN+rVV10 relaxed the slabs at a cutoff of 570 eV with a shifted 2×2 mesh, and their energies are single points with a Γ-centred 3×3 mesh. rev-vdW-DF2 and vdW-DF2 each relaxed the lowest structure and its references again, with no search of its own (so a looser form may be lower in it) and with the slab scaled to its own lattice, at 510 eV (570 for vdW-DF2). The free adsorbate is in a box, at Γ with 0.01 eV of smearing. The DFT code's cutoffs are the middle of a smooth edge, and its single points have its search for lower electronic states. The slab's runs have no spin, and that with the adsorbate was tested for a magnetic state.", "slab": "The slab was cut from the bulk crystal, with 4 atomic layers. The lowest 2 are held at the bulk's places. Its cell has 64 Pt and 4 O, and one adsorbate on one side, which is 0.94 per nm².", "search": "The learned potential PET-MAD with D3 and another learned potential proposed poses from 208 starts and 48 further moves. DFT took a few steps in 8 trials, and went on to relax 3. The search was for the whole molecule, and didn't look for its reactions, whose products may lie much lower. Starts were put in contact, so a barrier may lie between the gas and a structure here.", "known_errors": "This sort of face wasn't checked against measurements. On others r²SCAN+rVV10 mostly bound small adsorbates too strongly, with mean errors of 23% for atoms, radicals and CO on bare metals, 31% for other molecules there and 41% on bare conducting compounds. Against the RPA on its own structures, on Cu, Ru, Mo and TiN, r²SCAN+rVV10 bound molecules more strongly by 0.42 eV on average (44%, in 38 cases), and atoms and radicals by 0.45 eV (12%, in 17). rev-vdW-DF2 did so by 21% and 13%. In 70 random cases, two searches that were at least as thorough as this one differed by over 0.05 eV in five (by up to 1.2 eV, or about 50%), and in a sixth only one of them found a minimum with the molecule whole. So a lower structure is missed in a few per cent or more. In 25 cases, 1.3 to 2 times the area moved the energy by 0.02 eV on average (1%), and 0.19 at most. On ten metallic faces two more held layers moved CO's and O's energies by 0.06 eV on average (2%), and by 0.13 at most.", "doubts": ["Some of these results are doubtful; see the notes after them."], "adsorption_energy_eV": {"r²SCAN+rVV10": -2.19, "rev-vdW-DF2": -1.81, "vdW-DF2": -1.07}, "agreement": "The 3 functionals agree on the sign. They span 1.12 eV, or 51% of r²SCAN+rVV10's value.", "in_r²SCAN+rVV10": {"geometry": {"about": "A bond here is a distance within 0.4 Å of the sum of two covalent radii, or 0.3 Å with H.", "binding": "Its Ti is bonded to 1 O and 1 Pt of the surface; 3 of its Cl are each bonded to 1 Pt of the surface. Within the slab 2 Pt–O bonds opened.", "bonds_to_the_surface": {"adsorbate Ti (which had bonds to 4 Cl) to surface O (which had bonds to 3 Pt)": {"ang": [1.71], "bond_index_ICOBI": [1.46]}, "adsorbate Cl (which had bonds to 1 Ti) to surface Pt (which had 1 O among its neighbours)": {"ang": [2.39, 2.42], "bond_index_ICOBI": [0.34, 0.29]}, "adsorbate Cl (which had bonds to 1 Ti) to surface Pt": {"ang": [2.39], "bond_index_ICOBI": [0.33]}, "adsorbate Ti (which had bonds to 4 Cl) to surface Pt (which had 1 O among its neighbours)": {"ang": [3.16], "bond_index_ICOBI": [0.09]}}, "height_of_its_lowest_Cl_over_the_outermost_O_ang": 1.03, "its_most_changed_bonds_free_and_adsorbed_ang": {"Ti–Cl": [[2.172, 2.465], [2.172, 2.454], [2.172, 2.428], [2.172, 2.187]]}, "largest_move_in_the_slab_but_for_H_ang": {"O": 2.1}, "shortest_distance_to_its_periodic_images_ang": 7.27}, "parts_of_the_energy_eV": {"straining_the_slab": 2.47, "straining_the_adsorbate": 2.65, "joining_the_two_in_those_shapes": -7.31}, "rVV10's_term_within_the_whole_eV": -0.75, "bader_charges_e": {"net_on_the_adsorbate's_atoms": 0.15, "at_its_closest_bonds_before_and_after": {"surface O (which had bonds to 3 Pt)": [-0.74, -0.88], "surface Pt": [-0.06, 0.1], "adsorbate Cl (which had bonds to 1 Ti)": [-0.51, -0.46], "adsorbate Ti (which had bonds to 4 Cl)": [2.03, 2.06]}}, "dipole_of_the_free_adsorbate_debye": 0.0, "work_function_clean_and_covered_eV": [5.89, 6.13], "d_band_centre_of_the_clean_site_from_the_fermi_level_eV": {"Pt": -2.83}, "vibrations": {"about": "Harmonic and unscaled. The slab is fixed but for atoms bonded to the adsorbate (unless 6.5 or more times as heavy as their partner), so some modes are partly the slab's. The zero-point change is with all of it fixed. The adsorbed list has only modes with over 12% of their kinetic energy on the adsorbate, so it may lack the Ti–O stretching against the surface, in which mostly the slab's lighter atom moves. Modes against the surface are rough, and those under 100 cm⁻¹ aren't listed.", "free_per_cm": [505, 502, 502, 384, 133, 133, 133, 113, 113], "adsorbed_per_cm": [795, 473, 444, 281, 277, 253, 246, 223, 218, 202, 158, 155, 112, 108], "change_of_zero_point_energy_on_adsorption_eV": 0.03}, "other_relaxed_structures": [{"binding": "Its Ti is bonded to 1 O of the surface; 2 of its Cl are each bonded to 1 Pt of the surface. Within the slab 2 Pt–O bonds opened.", "closest_bonds": ["adsorbate Ti (which had bonds to 4 Cl) to surface O (which had bonds to 3 Pt), 1.73 Å", "adsorbate Cl (which had bonds to 1 Ti) to surface Pt (which had 1 O among its neighbours), 2.32 Å"], "energy_from_the_same_zero_eV": -1.83}, {"binding": "It is split into Cl3Ti (bonded to the surface's O and Pt) and Cl (bonded to the surface's Pt). Within the adsorbate 1 Ti–Cl bond opened. Within the slab 2 Pt–O bonds opened.", "energy_from_the_same_zero_eV": -1.95}], "structure": {"about": "In Å, from the slab's nearest atom, with z along the outward normal.", "cell_ang": [[11.102, 0.0, 0.0], [-5.551, 9.615, 0.0], [0.0, 0.0, 29.0]], "adsorbate": ["Ti -1.52 0.01 0.78", "Cl -1.75 2.42 0.43", "Cl -3.91 -0.06 0.38", "Cl -1.21 0.02 2.95", "Cl -1.70 -2.43 0.47"], "nearest_atoms_of_the_slab": ["O 0.00 0.00 0.00", "Pt -1.75 -2.37 -1.92", "Pt -1.75 2.42 -1.96", "Pt -3.15 0.00 -1.92", "Pt -0.33 -0.01 -1.99", "Pt -5.90 0.05 -2.07", "O -4.54 4.02 -0.87", "O 1.04 4.03 -0.87", "Pt -4.53 -2.40 -2.12", "Pt -4.56 2.37 -2.04", "Pt -0.42 -4.76 -2.04", "Pt -3.08 -4.75 -2.01", "Pt -3.10 4.86 -1.98", "O -7.31 -0.79 -0.87", "Pt -0.40 4.86 -2.00", "Pt 1.05 2.38 -2.04", "Pt 1.04 -2.41 -2.12"]}}, "as_the_other_functionals_relaxed_it": {"rev-vdW-DF2": {"lattice_longer_by_percent": 0.7, "bond_from_its_Ti_to_O_ang": 1.72}, "vdW-DF2": {"lattice_longer_by_percent": 4.9, "binding": "Its Ti is bonded to 1 O of the surface; 3 of its Cl are each bonded to 1 Pt of the surface. Within the slab 2 Pt–O bonds opened.", "bond_from_its_Ti_to_O_ang": 1.74}}, "orbital_levels_from_the_vacuum_eV": {"about": "An empty level within 1.2 eV of the vacuum is left out.", "r²SCAN+rVV10": {"free_adsorbate": {"highest_filled": -8.6, "lowest_empty": -4.53}}}, "notes_on_the_results": {"doubts": ["In r²SCAN+rVV10, the DFT code gave the warning unconfirmed_nonmagnetic_state for the slab with the adsorbate."]}, "runs_below": "They are those on the slab with its adsorbate, and any that ran out of memory. The references' had like inputs, and are left out with their warnings. The first steps were stopped after six on purpose, which the DFT code can call a failure.", "run_times": ["relaxations with a learned potential, and not DFT (73 atoms): 20 s on one shared H100.", "search for poses with the learned potential PET-MAD-S 1.6.0 and D3 (73 atoms): 701 s on 16 vCPUs (AMD EPYC).", "r²SCAN+rVV10 first steps from several poses in the DFT code, 2 runs (73 atoms): 943 to 1,164 s each on 8 vCPUs (AMD EPYC).", "r²SCAN+rVV10 relaxation (73 atoms): 289 s on 8 vCPUs (AMD EPYC).", "r²SCAN+rVV10 forces at displaced structures, for vibrations, in the DFT code (73 atoms): 8,261 s on 8 vCPUs (AMD EPYC).", "r²SCAN+rVV10 single point (73 atoms): 3,819 s on 16 vCPUs (AMD EPYC).", "r²SCAN+rVV10 single point, 2 runs (73 atoms): 621 to 716 s each on 8 vCPUs (AMD EPYC).", "rev-vdW-DF2 relaxation (73 atoms): 94 s on 8 vCPUs (AMD EPYC).", "rev-vdW-DF2 single point (73 atoms): 139 s on 8 vCPUs (AMD EPYC).", "vdW-DF2 relaxation (73 atoms): 227 s on 8 vCPUs (AMD EPYC).", "vdW-DF2 single point (73 atoms): 118 s on 16 vCPUs (AMD EPYC)."]}